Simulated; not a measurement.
{"formula": "CaC2", "space_group": "R-3m", "property": "spin–orbit splittings at the band edges", "method": {"name": "r²SCAN with spin–orbit coupling", "program": "dft", "known_error": "In our tests on 11 semiconductors with no atom heavier than tellurium, r²SCAN's split-off energies were typically 5% under the measured ones (in Carrier and Wei, arXiv:cond-mat/0403409), while its gaps are usually too narrow, and its spin splittings have had only one test against measurement (Sakano et al., arXiv:1205.3005)."}, "notes": ["The bands, and so the gap, were made self-consistent with spin–orbit coupling, with no atom moved.", "The crystal has an inversion, which with time reversal keeps every level twofold, so no band's spins are split.", "Coordinates of k are in the reciprocal axes of the conventional cell.", "The remaining notes are on the crystal's structure and ground state.", "The gap in r²SCAN is typically 20 to 30% too narrow, by our tests."], "values": {"r²SCAN_gap_without_the_coupling_eV": 3.1, "r²SCAN_gap_with_the_coupling_eV": 3.1, "valence_top_at": "zone-boundary point k = (0, 0, 1.5)", "conduction_bottom_at": "zone-boundary point k = (0, 0.5, 1)", "valence_spin_splitting_meV": 0, "valence_spin_splitting_coefficient_α_eV_Å": 0, "conduction_spin_splitting_meV": 0, "conduction_spin_splitting_coefficient_α_eV_Å": 0}, "structure": {"cell": {"a": 3.862, "c": 11.784}, "sites": [["Ca", "3a", 0, 0, 0], ["C", "6c", 0, 0, 0.4471]], "relaxed_in": "r²SCAN", "starting_structure": "a calculated one from the Materials Project"}, "ground_state": {"method": "r²SCAN", "program": "dft", "energy_above_hull_meV_per_atom": 142, "magnetic_order": "none"}, "notes_on_the_results": {"notes": ["Without the coupling, neither edge is a threefold level that lies clear of the other bands, so no split-off energy is given.", "The remaining notes are on the crystal's structure and ground state.", "Another structure of this formula, one from the Materials Project in space group C2/c, lies 52 meV per atom below the crystal."]}, "run_times": {"this_property": ["r²SCAN+SOC single point with band energies (3 atoms, 196 k-points, with a search for the band edges over many further k-points): 4 s on 4 vCPUs (AMD EPYC)."]}}